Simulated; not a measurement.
{"formula": "HfCo3Si2", "space_group": "C2/m", "property": "magnetic ground state among collinear orders", "method": {"name": "r²SCAN", "program": "dft", "known_error": "On metals of V to Ni other than oxides and halides in our tests, it told rightly whether a magnet has a net moment or is an antiferromagnet in 82 of 96, made strong magnets' net moments 14% too large on average, and gave moments to 13 of 22 that have no magnetic order. Its competing phases and elements may have used any of our builds. Put on one zero, their energies agreed within 0.13 meV per atom in nine of ten, but about one magnetic run in fifty ended in another state."}, "notes": ["The moments are spins alone, and a site's is that within a sphere whose radius is about 0.4 of its atom's shortest bond.", "A label such as Co2 counts that element's sites, in the structure's order.", "The values with spin–orbit coupling rest on a further run, with no atom moved and the spins started along c. All the others leave it out.", "r²SCAN puts the magnetic metals Cr, Fe and Co too low in energy beside many of their compounds, so one that has been made can seem unstable, most of all where that element is among its competing phases.", "Plain r²SCAN's moments in the antiferromagnetic metals that we tested were about right where the measured ones are large, but 1 to 2 μB too high where those are about 2 μB or less. Plain r²SCAN also gives moments, small or large, to many metals that have no magnetic order."], "caution": "Some of these results are doubtful; see the notes after them.", "structure": {"cell": {"a": 14.757, "b": 3.639, "c": 8.904, "beta": 108.18}, "sites": [["Hf", "2a", 0, 0, 0], ["Hf", "4i", 0.1557, 0, 0.6921], ["Co", "2d", 0, 0.5, 0.5], ["Co", "4i", 0.0449, 0, 0.3329], ["Co", "4i", 0.2151, 0, 0.3938], ["Co", "4i", 0.3211, 0, 0.0303], ["Co", "4i", 0.3796, 0, 0.8046], ["Si", "4i", 0.2007, 0, 0.1358], ["Si", "4i", 0.3619, 0, 0.5483], ["Si", "4i", 0.4632, 0, 0.2228]], "relaxed_in": "r²SCAN", "starting_structure": "a calculated one from the Alexandria database"}, "values": {"magnetic_order": "antiferromagnetic", "kind_of_order_is_decided_in_this_method": true, "net_moment_μB_per_formula_unit": 0.0, "site_moments_μB": {"Co2": [0.06, -0.06], "Co3": [0.18, -0.18], "Co4": [0.9, -0.9], "Co5": [0.75, -0.75]}, "with_spin_orbit": {"sizes_of_spin_moments_μB": {"Co": {"from": 0.0, "to": 0.9}}}, "without_it_on_the_same_k_points": {"sizes_of_spin_moments_μB": {"Co": {"from": 0.0, "to": 0.91}}}, "list_of_orders": [{"order": "spins opposed in half of the Co4–Co4 pairs at 2.70 Å and none of the Co4–Co5 pairs at 6.65 Å (0.7 μB on only 4/7 of the Co)", "energy_meV_per_magnetic_atom": -4.1}, {"order": "spins opposed in half of the Co4–Co4 pairs at 2.70 Å and all of the Co4–Co5 pairs at 6.65 Å (0.7 μB on only 4/7 of the Co)", "energy_meV_per_magnetic_atom": -3.0}, {"order": "parallel spins (0.3 to 0.8 μB on only 4/7 of the Co)", "energy_meV_per_magnetic_atom": 0}]}, "ground_state": {"method": "r²SCAN", "program": "dft", "energy_above_hull_meV_per_atom": 39}, "notes_on_the_results": {"notes": ["By their coarse meshes of k-points, the list's energies can be several meV off.", "Spins are parallel out to 2.42 Å, and opposed in half of the Co4–Co4 pairs at 2.70 Å and in all at 3.64 Å. That leaves out the Co atoms with smaller moments.", "This is the lowest state found from 26 collinear starts. The list's distances and energies, per magnetic atom, are from rougher runs with fewer k-points, on the structure relaxed from parallel spins. The order that ends lowest has half of Co3–Co3 at 2.60 Å, half of Co4–Co4 at 2.70 Å and none of Co4–Co5 at 6.65 Å opposed. With the two compared states relaxed and with the full k-points, this state lies 6.6 meV per magnetic atom below parallel spins. The list leaves out further states, from +0.4 up. The atoms that count as magnetic here are 4/9 of the Co.", "In its magnetic order, a distortion shifts atoms by up to 0.01 Å, which is averaged out in the structure that is given."]}}